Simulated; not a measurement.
{"formula": "GaSnIrS2", "space_group": "Cm", "property": "Pockels effect", "method": {"name": "r²SCAN perturbation theory for χ⁽²⁾, the Raman tensors, the Born charges and the vibrations at Γ, in a clamped cell at 0 K and at low optical frequency", "program": "The DFT code, with our own scripts for combining those by Veithen, Gonze and Ghosez's formula", "known_error": "In our tests on three crystals whose gaps in r²SCAN are under 1.5 eV, CdSe's r was 0.9 times the measured one, GaAs's 1.4 times, and CuCl's had the wrong sign."}, "notes": ["r is in Voigt's notation, with x along a, y along b and z normal to both. Symmetry gives the entries that aren't listed, and all change sign in the inverted crystal.", "Each largest value is over all polarisations of the light and directions of the field. The field's sense, which isn't given, is the one that makes r positive, and its parts' signs follow that.", "A field E changes the refractive index n by −n³rE/2.", "The electrons' and the ions' parts are given for the six largest entries only.", "Where a cation has a lone pair, as Pb, Bi and Sn can, r²SCAN can greatly overstate the polar distortion, as it did in PbTiO₃ and Sn₂P₂S₆.", "The values leave out spin–orbit coupling."], "structure": {"cell": {"a": 10.535, "b": 3.922, "c": 5.101, "beta": 108.94}, "sites": [["Ga", "2a", 0, 0, 0], ["Sn", "2a", 0.3421, 0, 0.4406], ["Ir", "2a", 0.7737, 0, 0.6862], ["S", "2a", 0.2074, 0, 0.926], ["S", "2a", 0.5556, 0, 0.3176]], "relaxed_in": "r²SCAN", "starting_structure": "a calculated one from the Alexandria database"}, "values": {"largest_r_pm_per_V": 5.4, "largest_n3r_pm_per_V": 197, "largest_n3r_over_the_permittivity_along_the_field_pm_per_V": 13.1, "of_the_largest_r": {"light_polarised": "at θ = 62° from z and φ = 180° from x", "field": "at θ = 63° from z and φ = 180° from x", "electrons_part_pm_per_V": 4.94, "ions_part_pm_per_V": 0.46, "clamped_permittivity_along_the_field": 14.9, "vibrations_that_give_most": [{"frequency_cm-1": 197, "part_pm_per_V": 0.9, "kinetic_energy": "48% on Sn and 43% on Ir"}, {"frequency_cm-1": 344, "part_pm_per_V": -0.33, "kinetic_energy": "81% on S and 18% on Ga"}, {"frequency_cm-1": 274, "part_pm_per_V": -0.3, "kinetic_energy": "76% on S and 14% on Ga"}]}, "of_the_largest_n3r": {"light_polarised": "at θ = 66° from z and φ = 159° from x", "field": "at θ = 64° from z and φ = 163° from x", "refractive_index": 3.333, "r_pm_per_V": 5.31, "electrons_part_pm_per_V": 4.96, "ions_part_pm_per_V": 0.35, "vibrations_that_give_most": [{"frequency_cm-1": 197, "part_pm_per_V": 0.87, "kinetic_energy": "48% on Sn and 43% on Ir"}, {"frequency_cm-1": 344, "part_pm_per_V": -0.32, "kinetic_energy": "81% on S and 18% on Ga"}]}, "r_pm_per_V": {"r11": -4.26, "r21": -2.14, "r62": -2.02, "r23": 1.78, "r31": -1.59, "r53": -1.59, "r51": 1.37, "r13": 1.3, "r42": 1.17, "r33": 0.61}, "electrons_parts_pm_per_V": {"r11": -3.81, "r21": -1.96, "r62": -2.21, "r23": 1.65, "r31": -1.88, "r53": -1.81}, "ions_parts_pm_per_V": {"r11": -0.45, "r21": -0.18, "r62": 0.19, "r23": 0.13, "r31": 0.29, "r53": 0.22}, "refractive_indices_for_light_polarised": {"along c": 3.274, "at θ = 70° from z and φ = 0° from x": 3.353, "along b": 3.529}}, "ground_state": {"method": "r²SCAN", "program": "dft", "energy_above_hull_meV_per_atom": 76, "magnetic_order": "none"}, "notes_on_the_results": {"notes": ["The electrons' response keeps r²SCAN's own gap, which is about 1.1 eV on its k-mesh, though a mesh can miss the band edges. The cell is clamped, as above its acoustic resonances, so the part that a piezoelectric strain adds is left out.", "The ratio of n³r to the clamped permittivity along the field is largest for about the same light and field as r.", "The remaining notes are on the crystal's structure and ground state.", "At its size, the gap in r²SCAN is typically 20 to 40% too narrow, by our tests, and can be under half the real one."]}, "run_times": {"this_property": ["r²SCAN DFPT Raman tensors and χ⁽²⁾ with their ground state (5 atoms, 180 k-points, 2,156-point k-mesh for the density and further k-points of its own for the field's response): 11 min on 16 vCPUs (Intel Xeon).", "r²SCAN DFPT Γ-point phonons, permittivity and Born charges with their ground state (5 atoms, 243 k-points, 825-point k-mesh for the density and further k-points of its own for the field's response): 68 s on 16 vCPUs (Intel Xeon).", "Together these used 3.1 vCPU-hours."]}}